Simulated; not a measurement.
{"formula": "KInP2S7", "space_group": "C2", "property": "phonon spectrum", "method": {"name": "harmonic phonons by finite displacements in r²SCAN", "program": "Our DFT code for the forces and phonopy 4.13 for the interpolation, with our own scripts for the force constants and sums", "known_error": "In our tests of r²SCAN, 11 of 136 crystals with a measured structure had an imaginary mode, and in 7 crystals whose lowest mode was at 20i to 73i cm⁻¹, VASP's lay within 9 cm⁻¹ of it."}, "notes": ["The force constants are from frozen waves at 6 distinct wavevectors, on a superlattice that is at least 12 Å across.", "The LO–TO splitting is from Born charges and ε∞ found by perturbation theory in our DFT code with r²SCAN.", "The optical frequencies at Γ are without the shift of the longitudinal modes.", "The zone's boundary is listed only where a wave doubles the cell.", "The dispersion's lines are in the reciprocal axes of the conventional cell, and run from Γ up to the wave that doubles the primitive cell. A point with * is interpolated, which is least sure for the lowest branches, and can make a real mode imaginary. At ζ = 0 the longitudinal modes have their shift for that direction.", "A negative frequency is an imaginary one.", "Wavevectors q are in the reciprocal axes of the conventional cell.", "The remaining notes are on the crystal's structure and ground state.", "The gap in r²SCAN is typically 20 to 30% too narrow, by our tests."], "caution": "Some of these results are doubtful; see the notes after them.", "structure": {"cell": {"a": 8.796, "b": 10.097, "c": 6.415, "beta": 98.08}, "sites": [["K", "2a", 0, 0, 0], ["In", "2b", 0, 0.5846, 0.5], ["P", "4c", 0.2003, 0.2471, 0.586], ["S", "2b", 0, 0.1257, 0.5], ["S", "4c", 0.1493, 0.4095, 0.748], ["S", "4c", 0.1726, 0.6248, 0.2072], ["S", "4c", 0.197, 0.772, 0.6721]], "relaxed_in": "r²SCAN", "starting_structure": "a measured one from the Crystallography Open Database"}, "values": {"has_imaginary_modes": true, "most_imaginary_frequency_cm-1": -17, "most_imaginary_at": "q = (1, 0, 1/2)", "highest_frequency_cm-1": 631, "optical_frequencies_at_gamma_cm-1": [18, 32, 68, 73, 88, 96, 100, 109, 118, 124, 141, 152, 187, 190, 197, 209, 226, 242, 274, 305, 308, 311, 396, 397, 452, 522, 564, 567, 592, 610], "highest_longitudinal_frequency_at_gamma_cm-1": 631, "frequencies_at_zone_boundary_cm-1": {"q = (1, 0, 1/2)": [-17, 45, 50, 61, 67, 71, 77, 78, 105, 110, 111, 123, 126, 138, 147, 191, 207, 210, 211, 234, 250, 270, 297, 300, 316, 395, 397, 451, 519, 575, 581, 592, 611], "q = (0, 0, 1/2)": [5, 23, 39, 43, 57, 66, 80, 91, 95, 103, 112, 118, 125, 138, 149, 185, 190, 196, 209, 226, 245, 271, 303, 309, 315, 395, 395, 453, 521, 564, 567, 596, 624], "q = (1/2, 1/2, 1/2)": [20, 38, 44, 52, 65, 77, 80, 88, 95, 101, 112, 123, 126, 142, 148, 177, 184, 212, 220, 229, 242, 280, 299, 308, 314, 396, 399, 455, 521, 562, 586, 600, 613], "q = (1, 0, 0)": [24, 35, 46, 53, 60, 66, 77, 84, 102, 106, 116, 125, 131, 137, 147, 191, 207, 211, 212, 235, 247, 270, 299, 300, 319, 395, 401, 453, 521, 565, 584, 590, 615], "q = (1/2, 1/2, 0)": [26, 38, 39, 48, 59, 66, 82, 93, 95, 101, 112, 122, 127, 144, 149, 178, 186, 211, 220, 230, 242, 284, 299, 309, 314, 396, 404, 458, 522, 564, 585, 601, 606]}, "dispersion_cm-1": {"(ζ, 0, 0)": {"ζ = 0": [0, 0, 0, 18, 32, 69, 80, 88, 97, 100, 109, 118, 134, 141, 157, 187, 196, 197, 212, 226, 244, 287, 305, 310, 311, 397, 408, 469, 522, 567, 576, 592, 616], "ζ = 1/3*": [-12, 26, 35, 40, 58, 67, 83, 87, 91, 102, 107, 119, 132, 146, 149, 173, 193, 209, 214, 230, 242, 287, 304, 308, 313, 396, 407, 466, 523, 565, 582, 590, 615], "ζ = 1/2*": [8, 36, 42, 47, 64, 73, 82, 88, 97, 98, 109, 123, 127, 143, 149, 174, 191, 211, 219, 232, 241, 285, 301, 307, 314, 396, 406, 462, 523, 564, 587, 588, 613], "ζ = 1": [24, 35, 46, 53, 60, 66, 77, 84, 102, 106, 116, 125, 131, 137, 147, 191, 207, 211, 212, 235, 247, 270, 299, 300, 319, 395, 401, 453, 521, 565, 584, 590, 615]}, "(0, ζ, 0)": {"ζ = 0": [0, 0, 0, 18, 39, 68, 73, 90, 96, 106, 109, 124, 131, 142, 152, 187, 190, 200, 209, 238, 242, 274, 305, 308, 313, 396, 397, 452, 523, 564, 585, 609, 610], "ζ = 1/3*": [-11, 19, 33, 33, 45, 66, 76, 92, 94, 107, 108, 127, 130, 140, 148, 188, 197, 202, 209, 238, 242, 273, 303, 306, 315, 397, 397, 452, 522, 564, 587, 604, 610], "ζ = 1/2*": [-5, 26, 35, 45, 56, 64, 78, 92, 94, 106, 108, 129, 130, 139, 146, 188, 202, 205, 210, 237, 243, 271, 302, 304, 316, 397, 398, 452, 522, 564, 588, 598, 612], "ζ = 1": [24, 35, 46, 53, 60, 66, 77, 84, 102, 106, 116, 125, 131, 137, 147, 191, 207, 211, 212, 235, 247, 270, 299, 300, 319, 395, 401, 453, 521, 565, 584, 590, 615]}, "(0, 0, ζ)": {"ζ = 0": [0, 0, 0, 27, 32, 70, 74, 88, 100, 100, 118, 119, 124, 141, 152, 187, 190, 197, 209, 226, 242, 274, 305, 310, 311, 397, 397, 452, 522, 564, 567, 592, 624], "ζ = 1/24*": [-3, 3, 7, 28, 32, 70, 74, 88, 100, 101, 118, 119, 124, 141, 152, 187, 190, 197, 209, 226, 242, 274, 305, 310, 311, 397, 397, 452, 522, 564, 567, 592, 624], "ζ = 1/4*": [5, 15, 32, 34, 47, 65, 76, 92, 96, 103, 114, 119, 124, 139, 151, 186, 190, 197, 209, 226, 244, 272, 304, 309, 313, 396, 396, 452, 522, 564, 567, 594, 624], "ζ = 1/2": [5, 23, 39, 43, 57, 66, 80, 91, 95, 103, 112, 118, 125, 138, 149, 185, 190, 196, 209, 226, 245, 271, 303, 309, 315, 395, 395, 453, 521, 564, 567, 596, 624]}}, "density_of_states": {"bin_width_cm-1": 40, "percent_of_modes": [7, 14, 13, 12, 6, 9, 5, 10, 0, 5, 1, 3, 0, 3, 9, 4], "percent_imaginary": 0.3}, "mean_frequency_cm-1": null, "zero_point_energy_meV_per_atom": null, "vibrational_entropy_J_per_K_mol_atoms": null, "isochoric_heat_capacity_J_per_K_mol_atoms": null}, "ground_state": {"method": "r²SCAN", "program": "our DFT code", "energy_above_hull_meV_per_atom": 0, "magnetic_order": "none"}, "notes_on_the_results": {"notes": ["There are imaginary modes at 1 of the 6 wavevectors that were calculated. The lowest calculated mode is 17i cm⁻¹ at q = (1, 0, 1/2). It has 59% of its kinetic energy on K and 31% on S. K moves furthest. So the crystal would probably distort at 0 K, unless zero-point motion prevents it. Heat can make such a structure stable, which harmonic phonons can't show.", "The sums over the modes don't count as values, since they need every mode to be real. With every imaginary mode, which is 0.3% of all, taken as a real one of the same size, the sums over the zone give a mean frequency of 239 cm⁻¹, a zero-point energy of 44.5 meV per atom, and at 298 K an entropy of 31.9 and a heat capacity of 21.5 J/(K·mol of atoms). The lowest gap in the spectrum runs from 157 to 172 cm⁻¹."]}, "run_times": {"this_property": ["Our DFT code, r²SCAN single point, 37 runs (11 atoms, 64 k-points): 16 to 26 s each on 4 vCPUs, summing to 13 min.", "Our DFT code, r²SCAN single point, 118 runs (22 atoms, 32 k-points): 7 to 16 s each on 16 vCPUs (AMD EPYC), summing to 24 min.", "Our DFT code, r²SCAN DFPT permittivity and Born charges with their ground state (11 atoms, 54 k-points, further k-points of its own for the field's response): 13 s on 16 vCPUs (AMD EPYC).", "phonopy, phonon spectrum and thermal properties from given force constants (11 atoms): 2 s on 4 vCPUs (AMD EPYC).", "phonopy, phonon density of states from given force constants (11 atoms): 1 s on 4 vCPUs (AMD EPYC).", "phonopy, phonon dispersion from given force constants (11 atoms): 1 s on 4 vCPUs (AMD EPYC).", "Together these used 7.2 vCPU-hours."]}}